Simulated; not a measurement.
{"formula": "Zr5Ir", "space_group": "C2/m", "property": "orbital make-up of the electronic states", "method": {"name": "r²SCAN, with Löwdin's projections of the states", "program": "our DFT code", "known_error": "In our tests on 61 crystals, our DFT code and VASP agreed within 0.05 eV on a centre and 1 point on a share nine times in ten, but another choice of orbitals often changes a share by 10 to 60% of itself, and typically moves a centre by 0.1 eV, or by 0.3 for an early metal's d and 0.7 for a metal's p."}, "notes": ["Our DFT code projects the states on free atoms' orbitals, made orthogonal by Löwdin's method, and our own script averages over energy, so counts and shares are approximate.", "A shell's centre is the mean energy of the middle 80% of its filled states, over all its element's atoms, and its marks are the means around their 10% and 90% points. Its count includes its share of the bonds, so a formally empty shell has one too.", "Energies are from the Fermi level, and states are counted down to −12 eV, or −17 for Zr 4d. A shell may have gaps between its marks, so its centre is a mean and needn't be a level. Weight in a distant band can pull a mark far out, and the centre too.", "Densities of states are of both spins, and are converged to about 5%, except beside narrow peaks and in dips. Those at the Fermi level are averaged over about 0.1 eV, so beside a steep edge they take in its tail.", "The rest of the states lies in shells that aren't named, such as most elements' outer s, or in no orbital, as between the atoms. Most metals' empty p shells aren't projected on, so their neighbours' counts and shares take in part of that weight.", "These states are calculated without spin–orbit coupling, which would split Ir 5d."], "structure": {"cell": {"a": 10.978, "b": 3.367, "c": 7.326, "beta": 109.82}, "sites": [["Zr", "2a", 0, 0, 0], ["Zr", "4i", 0.3311, 0, 0.1856], ["Zr", "4i", 0.3537, 0, 0.6448], ["Ir", "2c", 0, 0, 0.5]], "relaxed_in": "r²SCAN", "starting_structure": "a calculated one from the Alexandria database"}, "values": {"filled_shells": {"Zr 4d": {"electrons_per_atom": 3.1, "centre_eV": -1.63, "lower_mark_eV": -3.7, "upper_mark_eV": -0.3}, "Ir 5d": {"electrons_per_atom": 8.0, "centre_eV": -3.3, "lower_mark_eV": -4.1, "upper_mark_eV": -1.6}}, "states_at_the_fermi_level_per_eV_per_atom": 1.13, "mean_states_per_eV_per_atom_in_ranges_from_the_fermi_level": {"−1.5 to 0 eV": 1.06, "−0.3 to 0 eV": 1.17, "0 to 0.3 eV": 1.13, "0 to 1.5 eV": 1.06}, "shares_at_the_fermi_level_percent": {"Zr 4d": 79, "Ir 5d": 6, "the rest": 16}, "states_at_the_fermi_level_per_eV_per_atom_of_its_element": {"Zr 4d": 1.07, "Ir 5d": 0.37}}, "ground_state": {"method": "r²SCAN", "program": "our DFT code", "energy_above_hull_meV_per_atom": 75, "magnetic_order": "none"}, "notes_on_the_results": {"notes": ["Within 1.5 eV of the Fermi level the density of states, per eV and atom and averaged over about 0.1 eV, is highest (1.33) at the upper end of that range. Within 1.5 eV of the Fermi level it is lowest (0.88) at +0.65 eV."]}, "run_times": {"this_property": ["Our DFT code, r²SCAN single point with density of states (6 atoms, 605 k-points, 4,000-point k-mesh for the density of states): 40 s on 16 vCPUs (AMD EPYC)."]}}